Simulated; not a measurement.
{"formula": "Ti3V3C", "space_group": "Fd-3m", "property": "orbital make-up of the electronic states", "method": {"name": "r²SCAN, with Löwdin's projections of the states", "program": "our DFT code", "known_error": "In our tests on 61 crystals, our DFT code and VASP agreed within 0.05 eV on a centre and 1 point on a share nine times in ten, but another choice of orbitals often changes a share by 10 to 60% of itself, and typically moves a centre by 0.1 eV, or by 0.3 for an early metal's d and 0.7 for a metal's p."}, "notes": ["Our DFT code projects the states on free atoms' orbitals, made orthogonal by Löwdin's method, and our own script averages over energy, so counts and shares are approximate.", "A shell's centre is the mean energy of the middle 80% of its filled states, over all its element's atoms, and its marks are the means around their 10% and 90% points. Its count includes its share of the bonds, so a formally empty shell has one too.", "Energies are from the Fermi level, and states are counted down to −17 eV. A shell may have gaps between its marks, so its centre is a mean and needn't be a level. Weight in a distant band can pull a mark far out, and the centre too.", "Densities of states are of both spins, and are converged to about 5%, except beside narrow peaks and in dips. Those at the Fermi level are averaged over about 0.1 eV, so beside a steep edge they take in its tail.", "The rest of the states lies in shells that aren't named, such as most elements' outer s, or in no orbital, as between the atoms. Most metals' empty p shells aren't projected on, so their neighbours' counts and shares take in part of that weight.", "The remaining notes are on the crystal's structure and ground state.", "r²SCAN can give a metal moments that are too large, or that the real one lacks, and can choose the wrong order."], "values": {"filled_shells": {"Ti 3d": {"electrons_per_atom": 2.9, "centre_eV": -1.48, "lower_mark_eV": -4.2, "upper_mark_eV": -0.3}, "V 3d": {"electrons_per_atom": 4.0, "centre_eV": -1.3, "lower_mark_eV": -2.7, "upper_mark_eV": -0.3}, "C 2p": {"electrons_per_atom": 3.4, "centre_eV": -3.17, "lower_mark_eV": -4.5, "upper_mark_eV": -1.6}}, "states_at_the_fermi_level_per_eV_per_atom": 0.98, "mean_states_per_eV_per_atom_in_ranges_from_the_fermi_level": {"−1.5 to 0 eV": 1.27, "−0.3 to 0 eV": 1.18, "0 to 0.3 eV": 1.07, "0 to 1.5 eV": 0.76}, "shares_at_the_fermi_level_percent": {"V 3d": 48, "Ti 3d": 37, "C 2p": 2, "the rest": 13}, "states_at_the_fermi_level_per_eV_per_atom_of_its_element": {"Ti 3d": 0.84, "V 3d": 1.09, "C 2p": 0.14}}, "structure": {"origin_choice": 2, "cell": {"a": 11.544}, "sites": [["Ti", "48f", 0.4395, 0.125, 0.125], ["V", "16c", 0, 0, 0], ["V", "32e", 0.2068, 0.2068, 0.2068], ["C", "16d", 0.5, 0.5, 0.5]], "relaxed_in": "r²SCAN", "starting_structure": "a calculated one from the Alexandria database"}, "ground_state": {"method": "r²SCAN", "program": "our DFT code", "energy_above_hull_meV_per_atom": 115, "magnetic_order": "ferromagnetic"}, "notes_on_the_results": {"notes": ["Within 1.5 eV of the Fermi level the density of states, per eV and atom and averaged over about 0.1 eV, is highest (1.81) at −0.95 eV. It stays above half of that from −1.23 to +0.28 eV. Within 1.5 eV of the Fermi level it is lowest (0.23) at +1.10 eV."]}, "run_times": {"this_property": ["Our DFT code, r²SCAN single point with density of states (28 atoms, 6×6×6 k-mesh, 10×10×10 k-mesh for the density of states, spin-polarised): 91 s on 16 vCPUs (AMD EPYC)."]}}